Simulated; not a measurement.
{"formula": "AlSiPo", "space_group": "R-3m", "property": "spin–orbit splittings at the band edges", "method": {"name": "r²SCAN with spin–orbit coupling", "program": "dft", "known_error": "In our tests on 11 semiconductors with no atom heavier than tellurium, r²SCAN's split-off energies were typically 5% under the measured ones (in Carrier and Wei, arXiv:cond-mat/0403409), while its gaps are usually too narrow, and its spin splittings have had only one test against measurement (Sakano et al., arXiv:1205.3005)."}, "notes": ["The bands, and so the gap, were made self-consistent with spin–orbit coupling, with no atom moved.", "The crystal has an inversion, which with time reversal keeps every level twofold, so no band's spins are split.", "Coordinates of k are in the reciprocal axes of the conventional cell.", "The remaining notes are on the crystal's structure and ground state.", "Nearly all the compounds of Po from which the hull is built are copies of like elements' compounds, so a missing competing phase is likelier than usual.", "The ground state's two gaps alone don't show whether spin–orbit coupling has inverted the bands.", "Without spin–orbit coupling, the gap in r²SCAN+rVV10 of a compound of Pb, Bi or Po can be far wider than the real one, as it is in PbTe and Bi₂Te₃.", "With spin–orbit coupling a gap in r²SCAN+rVV10 is usually too narrow, unless the bands are inverted, so it needn't be nearer the real one than the gap without."], "caution": "Some of these results are doubtful; see the notes after them.", "structure": {"cell": {"a": 4.064, "c": 35.884}, "sites": [["Al", "6c", 0, 0, 0.2443], ["Si", "6c", 0, 0, 0.1766], ["Po", "6c", 0, 0, 0.3835]], "relaxed_in": "r²SCAN+rVV10", "starting_structure": "a guess, made by putting other elements into another crystal's structure, with its cell estimated from like compounds, by learned potentials and a fit to DFT's volumes"}, "values": {"r²SCAN_gap_without_the_coupling_eV": 1.04, "r²SCAN_gap_with_the_coupling_eV": 0.76, "valence_top_at": "zone-boundary point k = (0, 0, 1.5)", "conduction_bottom_at": "near k = (0, 0.48, 1.42)", "valence_spin_splitting_meV": 0, "valence_spin_splitting_coefficient_α_eV_Å": 0, "conduction_spin_splitting_meV": 0, "conduction_spin_splitting_coefficient_α_eV_Å": 0}, "ground_state": {"method": "r²SCAN+rVV10", "program": "dft", "energy_above_hull_meV_per_atom": 34, "magnetic_order": "none"}, "notes_on_the_results": {"notes": ["In so narrow a gap the coupling may have inverted the bands, which this calculation doesn't check.", "Without the coupling, neither edge is a threefold level that lies clear of the other bands, so no split-off energy is given."]}, "run_times": {"this_property": ["r²SCAN single point, 2 runs (6 atoms): 5 s (64 k-points) and 15 s (338 k-points) on 4 vCPUs (Intel Xeon).", "r²SCAN single point with band energies, 2 runs (6 atoms, 64 k-points): 12 s (bands at 24 k-points) and 16 s (bands at 49 k-points) on 4 vCPUs (Intel Xeon).", "r²SCAN+SOC single point with band energies (6 atoms, 64 k-points, with a search for the band edges over many further k-points): 85 s on 16 vCPUs (Intel Xeon).", "Together these used 26 vCPU-minutes."]}}